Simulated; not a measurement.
{"formula": "CsMgTiI6", "space_group": "C2", "property": "orbital make-up of the electronic states", "method": {"name": "r²SCAN+U+rVV10 (U = 1.4 eV on Ti), with Löwdin's projections of the states", "program": "our DFT code", "known_error": "In our tests on eleven compounds of Cr to Ni, VASP's U, which acts on other orbitals than our DFT code's, gave the d states 1 to 9 points more of the valence edge, in one made the lowest empty state another band's, and moved the d states' centre up by up to 0.4 eV and the anion's p down by up to 0.6 in the five where those were compared, while another choice of orbitals often changes a share by 10 to 60% of itself."}, "notes": ["Our DFT code projects the states on free atoms' orbitals, made orthogonal by Löwdin's method, and our own script averages over energy, so counts and shares are approximate.", "A shell's centre is the mean energy of the middle 80% of its filled states, over all its element's atoms, and its marks are the means around their 10% and 90% points. Its count includes its share of the bonds, so a formally empty shell has one too.", "Energies are from the valence-band top, and states are counted down to −17 eV. A shell may have gaps between its marks, so its centre is a mean and needn't be a level. Weight in a distant band can pull a mark far out, and the centre too.", "The U lowers the filled states of the shell that it acts on and raises the empty ones, so these figures depend on its size.", "The shares of the highest filled and the lowest empty state are means over any states that are degenerate with them. Those within 0.3 eV can differ, since a flatter band nearby can outweigh that state.", "The rest of the states lies in shells that aren't named, such as most elements' outer s, or in no orbital, as between the atoms. Most metals' empty p shells aren't projected on, so their neighbours' counts and shares take in part of that weight.", "The empty d shell of Cs isn't projected on, so the other atoms' shares take in part of that weight.", "These states are calculated without spin–orbit coupling, which would split Cs 5p and I 5p.", "The remaining notes are on the crystal's structure and ground state.", "The crystal's structure is within 0.1 Å of space group P312.", "In our tests on five chlorides and bromides, the gap in r²SCAN with a U was up to 1.5 eV too narrow.", "r²SCAN+U+rVV10 can choose the wrong magnetic order, or give one to a crystal that really has none.", "A U can give moments to a compound with one d electron that really has none, as it does the metal SrVO₃, and VO₂, whose ions really pair.", "With a U, an order of the d orbitals can distort a crystal far more than it really does."], "caution": "The crystal's structure or ground state is in some doubt; see the notes after the results.", "structure": {"cell": {"a": 7.385, "b": 12.724, "c": 8.623, "beta": 90.38}, "sites": [["Cs", "2a", 0, 0, 0], ["Mg", "2b", 0, 0.3303, 0.5], ["Ti", "2b", 0, 0.6673, 0.5], ["I", "4c", 0.1387, 0.5029, 0.6882], ["I", "4c", 0.1765, 0.8165, 0.6896], ["I", "4c", 0.1895, 0.1804, 0.6932]], "relaxed_in": "r²SCAN+U+rVV10 (U = 1.4 eV on Ti)", "starting_structure": "a calculated one from the Alexandria database"}, "values": {"filled_shells": {"Cs 5p": {"electrons_per_atom": 6.0, "centre_eV": -7.84, "lower_mark_eV": -7.9, "upper_mark_eV": -7.8}, "Ti 3d": {"electrons_per_atom": 2.5, "centre_eV": -1.6, "lower_mark_eV": -4.1, "upper_mark_eV": -0.1}, "I 5p": {"electrons_per_atom": 5.5, "centre_eV": -1.73, "lower_mark_eV": -3.2, "upper_mark_eV": -0.6}}, "shares_within_0.3_eV_of_the_valence_band_top_percent": {"Ti 3d": 59, "I 5p": 39, "the rest": 1}, "shares_within_0.3_eV_of_the_conduction_band_bottom_percent": {"Ti 3d": 86, "I 5p": 12, "the rest": 3}, "shares_of_the_highest_filled_state_percent": {"Ti 3d": 57, "I 5p": 42, "the rest": 1}, "shares_of_the_lowest_empty_state_percent": {"Ti 3d": 85, "I 5p": 10, "the rest": 4}, "other_spins_edge_below_the_valence_band_top_eV": 0.38, "other_spins_edge_above_the_conduction_band_bottom_eV": 0.7, "top_and_bottom_have_opposite_spins": false}, "ground_state": {"method": "r²SCAN+U+rVV10", "program": "our DFT code", "energy_above_hull_meV_per_atom": 61, "magnetic_order": "ferromagnetic", "kind_of_order_is_decided_in_this_method": false}, "notes_on_the_results": {"notes": ["The highest energy at which Cs 5p holds most of the states is −7.78 eV, and the next band begins 3.85 eV above that.", "The remaining notes are on the crystal's structure and ground state.", "The crystal's relaxation began in space group P312 with 9 atoms in the primitive cell, and didn't keep that symmetry.", "The magnetic order is undecided, since the lowest states are too close to rank with confidence. The spins lie 7.4 Å or more apart and hardly couple, so they would be paramagnetic at all but the lowest temperatures.", "The gap depends on the order: in r²SCAN+U+rVV10 and on the same k-points, another state, with opposed spins and no net moment, has a gap that is 0.14 eV wider.", "The electrons with a U may settle in several states, and this is the lowest that a search found in this cell."]}, "run_times": {"this_property": ["Our DFT code, r²SCAN+U+rVV10 single point with density of states (9 atoms, 48 k-points, 567-point k-mesh for the density of states, spin-polarised): 3.0 min on 16 vCPUs (Intel Xeon)."]}}